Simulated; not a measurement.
{"series": "On fluorinated α-Al₂O₃(0001), with 10.2 F per nm², a reagent hands one Br to one Al atom, and leaves with one of the surface's halogen atoms", "what_changes": "the reagent", "about": "These values are gathered from the members' own records, and the series may have further members that aren't given here. A pair of members is compared in the methods that have both. The methods disagree on it if two put it in opposite orders, each by more than any stated margin, and it's otherwise too close to tell if one is within that margin. Signs are counted likewise. A percentage is null where the mean size is within the margin. Agreement between methods doesn't show that they're right.", "quantities": [{"quantity": "the largest rise on the whole way from the reactants to the products, any desorption included, in eV", "methods_and_checks": ["A model of a step in thermal atomic layer etching. Materials and reagents are varied systematically, so this pair needn't be a known or workable etch. A star marks what is bound to the surface. Each gas is the one written molecule, though some would condense or form dimers, as those of Al and Ga do strongly. Plane-wave PAW DFT on slabs in the DFT code, with no zero-point terms. A learned potential proposed the structures, r²SCAN+rVV10 converged them, and any other method is a single point on those. This sort missed our check against the temperatures at which chlorosilanes begin to exchange Cl for F on fluoride powders, which tests only an order. Over 14 cases, the path's highest point over the free reagent in r²SCAN+rVV10 put 16 of 22 like pairs (73%) in the measured order, where the mark was 75% and chance gives 50%. No other reagent or sort of surface was tested. Si(CH₃)₄, which doesn't react, lay above SiCl₄ on 5 of the 5 fluorides that have both values, where the mark was 5 of 6. No single step's measured barrier was found. RPBE has no dispersion term, so can put a state that dispersion binds, as it does a large adsorbed molecule, far too high. The methods' agreement is therefore also counted without it. A search with twice the effort and another seed led DFT to a highest saddle or a product over 0.1 eV lower in 8 of 28 repeated cases (by up to 1.19 eV), and to another sort of outcome in 3. On bare oxides alone, it found a lower one in 4 of 7. "], "members": [{"member": "BBr₃", "note": "F* + BBr₃ → Br* + BFBr₂. B goes to a terminal F of the same Al atom. The B–F bond forms before the path's start. Any barrier on the way into that adduct is unknown. It's on the prepared surface, which can rebuild to a lower form. No saddle was found on its path. Its own record lists a doubt.", "r²SCAN+rVV10": 0.49, "HSE06-D3(BJ)": 0.44, "rev-vdW-DF2": 0.31, "RPBE": 0.6, "ωB97M-V": 0.49}, {"member": "HBr", "note": "F* + HBr → Br* + HF. H goes to a terminal F of the same Al atom. It's on the prepared surface, which can rebuild to a lower form. No path was found."}, {"member": "SiBr₄", "note": "F* + SiBr₄ → Br* + SiFBr₃. Si goes to a terminal F of the same Al atom. It's on the prepared surface, which can rebuild to a lower form. Its own record lists a doubt.", "r²SCAN+rVV10": 0.55, "HSE06-D3(BJ)": 0.61, "rev-vdW-DF2": 0.55, "RPBE": 1.35, "ωB97M-V": 0.57}], "agreement": {"margin": 0.03, "all methods but RPBE": {"on_each_member's_sign": {"agree": 2, "disagree": 0}, "on_each_pair's_order": {"agree": 1, "disagree": 0}}, "all methods": {"on_each_member's_sign": {"agree": 2, "disagree": 0}, "on_each_pair's_order": {"agree": 1, "disagree": 0}}, "HSE06-D3(BJ) against r²SCAN+rVV10": {"on_each_member's_sign": {"agree": 2, "disagree": 0}, "on_each_pair's_order": {"agree": 1, "disagree": 0}, "mean_difference": 0.005, "mean_absolute_difference_as_percent_of_the_mean_size": 10.6, "mean_absolute_difference_in_changes_between_members_as_percent_of_their_mean_size": 183.3}, "rev-vdW-DF2 against r²SCAN+rVV10": {"on_each_member's_sign": {"agree": 2, "disagree": 0}, "on_each_pair's_order": {"agree": 1, "disagree": 0}, "mean_difference": -0.09, "mean_absolute_difference_as_percent_of_the_mean_size": 17.3, "mean_absolute_difference_in_changes_between_members_as_percent_of_their_mean_size": 300.0}, "ωB97M-V against r²SCAN+rVV10": {"on_each_member's_sign": {"agree": 2, "disagree": 0}, "on_each_pair's_order": {"agree": 1, "disagree": 0}, "mean_difference": 0.01, "mean_absolute_difference_as_percent_of_the_mean_size": 1.9, "mean_absolute_difference_in_changes_between_members_as_percent_of_their_mean_size": 33.3}, "RPBE against r²SCAN+rVV10": {"on_each_member's_sign": {"agree": 2, "disagree": 0}, "on_each_pair's_order": {"agree": 1, "disagree": 0}, "mean_difference": 0.455, "mean_absolute_difference_as_percent_of_the_mean_size": 87.5, "mean_absolute_difference_in_changes_between_members_as_percent_of_their_mean_size": 1150.0}}}, {"quantity": "the adsorption energy, in eV", "methods_and_checks": ["A model of a step in thermal atomic layer etching. Materials and reagents are varied systematically, so this pair needn't be a known or workable etch. A star marks what is bound to the surface. Each gas is the one written molecule, though some would condense or form dimers, as those of Al and Ga do strongly. Plane-wave PAW DFT on slabs in the DFT code, with no zero-point terms. A learned potential proposed the structures, r²SCAN+rVV10 converged them, and any other method is a single point on those. This sort missed our check against the temperatures at which chlorosilanes begin to exchange Cl for F on fluoride powders, which tests only an order. Over 14 cases, the path's highest point over the free reagent in r²SCAN+rVV10 put 16 of 22 like pairs (73%) in the measured order, where the mark was 75% and chance gives 50%. No other reagent or sort of surface was tested. Si(CH₃)₄, which doesn't react, lay above SiCl₄ on 5 of the 5 fluorides that have both values, where the mark was 5 of 6. No single step's measured barrier was found. RPBE has no dispersion term, so can put a state that dispersion binds, as it does a large adsorbed molecule, far too high. The methods' agreement is therefore also counted without it. A search with twice the effort and another seed led DFT to a highest saddle or a product over 0.1 eV lower in 8 of 28 repeated cases (by up to 1.19 eV), and to another sort of outcome in 3. On bare oxides alone, it found a lower one in 4 of 7. "], "members": [{"member": "BBr₃", "note": "F* + BBr₃ → Br* + BFBr₂. The gas is bound as an adduct, by its B to the surface's F. It's on the prepared surface, which can rebuild to a lower form. Its own record lists a doubt.", "r²SCAN+rVV10": -0.57, "HSE06-D3(BJ)": -0.65, "rev-vdW-DF2": -0.36, "RPBE": 0.6, "ωB97M-V": -0.61}, {"member": "HBr", "note": "F* + HBr → Br* + HF. It's on the prepared surface, which can rebuild to a lower form. Its own record lists a doubt.", "r²SCAN+rVV10": -0.4, "HSE06-D3(BJ)": -0.39, "rev-vdW-DF2": -0.29, "RPBE": 0.2, "ωB97M-V": -0.33}, {"member": "SiBr₄", "note": "F* + SiBr₄ → Br* + SiFBr₃. It's on the prepared surface, which can rebuild to a lower form. Its own record lists a doubt.", "r²SCAN+rVV10": -0.41, "HSE06-D3(BJ)": -0.5, "rev-vdW-DF2": -0.26, "RPBE": 0.59, "ωB97M-V": -0.43}], "agreement": {"margin": 0.03, "all methods but RPBE": {"on_each_member's_sign": {"agree": 3, "disagree": 0}, "on_each_pair's_order": {"agree": 2, "disagree": 0, "too_close_to_tell": 1}}, "all methods": {"on_each_member's_sign": {"agree": 0, "disagree": 3}, "on_each_pair's_order": {"agree": 0, "disagree": 2, "too_close_to_tell": 1}}, "HSE06-D3(BJ) against r²SCAN+rVV10": {"on_each_member's_sign": {"agree": 3, "disagree": 0}, "on_each_pair's_order": {"agree": 2, "disagree": 0, "too_close_to_tell": 1}, "mean_difference": -0.0533, "mean_absolute_difference_as_percent_of_the_mean_size": 13.0, "mean_absolute_difference_in_changes_between_members_as_percent_of_their_mean_size": 58.8}, "rev-vdW-DF2 against r²SCAN+rVV10": {"on_each_member's_sign": {"agree": 3, "disagree": 0}, "on_each_pair's_order": {"agree": 2, "disagree": 0, "too_close_to_tell": 1}, "mean_difference": 0.157, "mean_absolute_difference_as_percent_of_the_mean_size": 34.1, "mean_absolute_difference_in_changes_between_members_as_percent_of_their_mean_size": 58.8}, "ωB97M-V against r²SCAN+rVV10": {"on_each_member's_sign": {"agree": 3, "disagree": 0}, "on_each_pair's_order": {"agree": 2, "disagree": 0, "too_close_to_tell": 1}, "mean_difference": 0.00333, "mean_absolute_difference_as_percent_of_the_mean_size": 9.4, "mean_absolute_difference_in_changes_between_members_as_percent_of_their_mean_size": 64.7}, "RPBE against r²SCAN+rVV10": {"on_each_member's_sign": {"agree": 0, "disagree": 3}, "on_each_pair's_order": {"agree": 0, "disagree": 1, "too_close_to_tell": 2}, "mean_difference": 0.923, "mean_absolute_difference_as_percent_of_the_mean_size": 200.7, "mean_absolute_difference_in_changes_between_members_as_percent_of_their_mean_size": 335.3}}}, {"quantity": "the reaction energy, in eV", "methods_and_checks": ["A model of a step in thermal atomic layer etching. Materials and reagents are varied systematically, so this pair needn't be a known or workable etch. A star marks what is bound to the surface. Each gas is the one written molecule, though some would condense or form dimers, as those of Al and Ga do strongly. Plane-wave PAW DFT on slabs in the DFT code, with no zero-point terms. A learned potential proposed the structures, r²SCAN+rVV10 converged them, and any other method is a single point on those. This sort missed our check against the temperatures at which chlorosilanes begin to exchange Cl for F on fluoride powders, which tests only an order. Over 14 cases, the path's highest point over the free reagent in r²SCAN+rVV10 put 16 of 22 like pairs (73%) in the measured order, where the mark was 75% and chance gives 50%. No other reagent or sort of surface was tested. Si(CH₃)₄, which doesn't react, lay above SiCl₄ on 5 of the 5 fluorides that have both values, where the mark was 5 of 6. No single step's measured barrier was found. RPBE has no dispersion term, so can put a state that dispersion binds, as it does a large adsorbed molecule, far too high. The methods' agreement is therefore also counted without it. A search with twice the effort and another seed led DFT to a highest saddle or a product over 0.1 eV lower in 8 of 28 repeated cases (by up to 1.19 eV), and to another sort of outcome in 3. On bare oxides alone, it found a lower one in 4 of 7. "], "members": [{"member": "BBr₃", "note": "F* + BBr₃ → Br* + BFBr₂. It's on the prepared surface, which can rebuild to a lower form. Its own record lists a doubt.", "r²SCAN+rVV10": -0.49, "HSE06-D3(BJ)": -0.58, "rev-vdW-DF2": -0.44, "RPBE": -0.35, "ωB97M-V": -0.55}, {"member": "HBr", "note": "F* + HBr → Br* + HF. It's on the prepared surface, which can rebuild to a lower form. Its own record lists a doubt.", "r²SCAN+rVV10": 0.2, "HSE06-D3(BJ)": 0.02, "rev-vdW-DF2": 0.2, "RPBE": 0.27, "ωB97M-V": 0.16}, {"member": "SiBr₄", "note": "F* + SiBr₄ → Br* + SiFBr₃. It's on the prepared surface, which can rebuild to a lower form. Its own record lists a doubt.", "r²SCAN+rVV10": -0.35, "HSE06-D3(BJ)": -0.38, "rev-vdW-DF2": -0.28, "RPBE": -0.19, "ωB97M-V": -0.38}], "agreement": {"margin": 0.03, "all methods but RPBE": {"on_each_member's_sign": {"agree": 2, "disagree": 0, "too_close_to_tell": 1}, "on_each_pair's_order": {"agree": 3, "disagree": 0}}, "all methods": {"on_each_member's_sign": {"agree": 2, "disagree": 0, "too_close_to_tell": 1}, "on_each_pair's_order": {"agree": 3, "disagree": 0}}, "HSE06-D3(BJ) against r²SCAN+rVV10": {"on_each_member's_sign": {"agree": 2, "disagree": 0, "too_close_to_tell": 1}, "on_each_pair's_order": {"agree": 3, "disagree": 0}, "mean_difference": -0.1, "mean_absolute_difference_as_percent_of_the_mean_size": 28.8, "mean_absolute_difference_in_changes_between_members_as_percent_of_their_mean_size": 21.7}, "rev-vdW-DF2 against r²SCAN+rVV10": {"on_each_member's_sign": {"agree": 3, "disagree": 0}, "on_each_pair's_order": {"agree": 3, "disagree": 0}, "mean_difference": 0.04, "mean_absolute_difference_as_percent_of_the_mean_size": 11.5, "mean_absolute_difference_in_changes_between_members_as_percent_of_their_mean_size": 10.1}, "ωB97M-V against r²SCAN+rVV10": {"on_each_member's_sign": {"agree": 3, "disagree": 0}, "on_each_pair's_order": {"agree": 3, "disagree": 0}, "mean_difference": -0.0433, "mean_absolute_difference_as_percent_of_the_mean_size": 12.5, "mean_absolute_difference_in_changes_between_members_as_percent_of_their_mean_size": 4.3}, "RPBE against r²SCAN+rVV10": {"on_each_member's_sign": {"agree": 3, "disagree": 0}, "on_each_pair's_order": {"agree": 3, "disagree": 0}, "mean_difference": 0.123, "mean_absolute_difference_as_percent_of_the_mean_size": 35.6, "mean_absolute_difference_in_changes_between_members_as_percent_of_their_mean_size": 13.0}}}]}